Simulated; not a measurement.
{"formula": "Sr4PdAg", "space_group": "C2/c", "property": "plasma frequency and Fermi velocity", "method": {"name": "r²SCAN", "program": "The DFT code and BoltzTraP2 26.3.1", "known_error": "In our tests on 28 metals, its plasma frequencies missed the measured ones by 13% in the median and were mostly too high, most of all in the magnets Fe and FeSn, at 1.7 and 2.6 times the measured."}, "notes": ["BoltzTraP2 interpolated the bands from 1021 irreducible k-points. The sums over the Fermi surface are at 300 K, without spin–orbit coupling. The plasma frequency is Drude's, unscreened. All electrons are taken to have one mean free path λ, which isn't calculated. Correlations that make electrons heavier are left out."], "structure": {"cell": {"a": 10.141, "b": 14.776, "c": 7.28, "beta": 125.42}, "sites": [["Sr", "8f", 0.1235, 0.176, 0.0974], ["Sr", "8f", 0.2073, 0.4414, 0.2678], ["Pd", "4e", 0, 0.0023, 0.25], ["Ag", "4e", 0, 0.635, 0.25]], "relaxed_in": "r²SCAN", "starting_structure": "a calculated one from the Alexandria database"}, "values": {"plasma_frequency_eV": 2.56, "rms_fermi_velocity_1e5_m_per_s": 4.08, "resistivity_times_mean_free_path_1e-16_ohm_m2": 32.5, "lowest_plasma_frequency_eV": 2.16, "highest_plasma_frequency_eV": 3.07, "resistivity_times_mean_free_path_along_best_axis_1e-16_ohm_m2": 23.9, "resistivity_times_mean_free_path_along_worst_axis_1e-16_ohm_m2": 41.9}, "ground_state": {"method": "r²SCAN", "program": "dft", "energy_above_hull_meV_per_atom": 36, "magnetic_order": "none"}, "notes_on_the_results": {"notes": ["The plasma frequency is 3.07 eV at 12° from the normal to the ab plane, 2.37 at 12° from a and 2.16 along b, with a root mean square of 2.56. On their own k-mesh, these sums have 0.56 states per eV and atom at the Fermi level.", "The resistivity times λ is 23.9 × 10⁻¹⁶ Ω m² at 12° from the normal to the ab plane, 37.6 at 12° from a and 41.9 along b, with a harmonic mean of 32.5."]}, "run_times": {"this_property": ["r²SCAN single point with band energies, 7 runs (12 atoms, 120 k-points): from 21 s (bands at 54 k-points) to 75 s (bands at 320 k-points) on 16 vCPUs, summing to 4.6 min.", "BoltzTraP2, band interpolation and Boltzmann transport, 4 runs (12 atoms): from 3 s (6 bands, 54 irreducible k-points) to 6 s (7 bands, 1,021 irreducible k-points) on 4 vCPUs (AMD EPYC), summing to 16 s.", "Together these used 75 vCPU-minutes."]}}